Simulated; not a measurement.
{"formula": "Tl2MnCrS4", "space_group": "Fddd", "property": "magnetic ground state among collinear orders", "method": {"name": "r²SCAN+rVV10", "program": "dft", "known_error": "On insulators without a U in our tests, it told rightly whether a magnet has a net moment or is an antiferromagnet in 124 of 135, missed measured ordered moments by 0.4 μB on average, and gave an order to 9 of 22 that really have none. Its competing phases and elements may have used any of our builds. Put on one zero, their energies agreed within 0.13 meV per atom in nine of ten, but about one magnetic run in fifty ended in another state."}, "notes": ["The moments are spins alone, and a site's is that within a sphere whose radius is about 0.4 of its atom's shortest bond.", "The values with spin–orbit coupling rest on a further run, with no atom moved and the spins started along c. All the others leave it out.", "Without a U, the gap in r²SCAN+rVV10 of a compound with moments on an open d shell can be several times too narrow."], "caution": "Some of these results are doubtful; see the notes after them.", "values": {"magnetic_order": "antiferromagnetic", "kind_of_order_is_decided_in_this_method": true, "net_moment_μB_per_formula_unit": 0.0, "site_moments_μB": {"Mn": [3.92, -3.92], "Cr": [1.44, -1.44]}, "with_spin_orbit": {"sizes_of_spin_moments_μB": {"Mn": 3.91, "Cr": 1.43}}, "without_it_on_the_same_k_points": {"sizes_of_spin_moments_μB": {"Mn": 3.92, "Cr": 1.44}}, "list_of_orders": [{"order": "the ground state's order (spins opposed in all of the Cr–Mn pairs at 2.81 Å, all at 6.48 Å, all of the Mn–Mn pairs at 6.50 Å and none of the Cr–Mn pairs at 6.50 Å)", "energy_meV_per_magnetic_atom": -5.1}, {"order": "spins opposed in all of the Cr–Mn pairs at 2.81 Å, all at 6.48 Å, half of the Mn–Mn pairs at 6.50 Å and half of the Cr–Mn pairs at 6.50 Å", "energy_meV_per_magnetic_atom": -2.5}, {"order": "spins opposed in all of the Cr–Mn pairs at 2.81 Å, none at 6.48 Å, half of the Mn–Mn pairs at 6.50 Å and half of the Cr–Mn pairs at 6.50 Å", "energy_meV_per_magnetic_atom": -0.4}, {"order": "Cr opposed to Mn (spins opposed in all of the Cr–Mn pairs at 2.81 Å, all at 6.48 Å, none of the Mn–Mn pairs at 6.50 Å and all of the Cr–Mn pairs at 6.50 Å)", "energy_meV_per_magnetic_atom": 0}]}, "structure": {"origin_choice": 2, "cell": {"a": 5.622, "b": 12.954, "c": 21.802}, "sites": [["Tl", "16g", 0.125, 0.125, 0.4449], ["Mn", "8a", 0.125, 0.125, 0.125], ["Cr", "8b", 0.125, 0.125, 0.625], ["S", "32h", 0.097, 0.2785, 0.933]], "relaxed_in": "r²SCAN+rVV10", "starting_structure": "a calculated one from the Alexandria database"}, "ground_state": {"method": "r²SCAN+rVV10", "program": "dft", "energy_above_hull_meV_per_atom": 118}, "notes_on_the_results": {"notes": ["By their coarse meshes of k-points, the list's energies can be several meV off.", "Spins are opposed in all of the Cr–Mn pairs at 2.81 Å. The spins form (111) layers 1.3 Å apart, two up and two down.", "This is the lowest state found from 19 collinear starts. The list's distances and energies, per Mn or Cr atom, are from rougher runs with fewer k-points, on the structure relaxed from parallel spins. With the two compared states relaxed and with the full k-points, this state lies 5.1 meV per Mn or Cr atom below the state that parallel spins led to. Some spins of a parallel start turned over by themselves, so there is no relaxed parallel state to compare with. The list leaves out further states, from +37 up. In the list, the state at 0 is a metal."]}}